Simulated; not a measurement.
{"formula": "BaMgPt2In", "space_group": "I-4m2", "property": "electric field gradients and quadrupole couplings", "method": {"name": "r²SCAN", "program": "dft", "known_error": "These runs use's own PAW data, which differ from the ground state's."}, "notes": ["The gradients are for atoms at rest. Vzz is the tensor's principal value of largest size. A coupling is the size of eQVzz/h, for the isotope's tabulated quadrupole moment Q (Stone, IAEA, INDC(NDS)-0833, 2021).", "Spin–orbit coupling is left out, which can move the gradients at and beside Pt and In. In our tests it moved some heavy elements' by next to nothing, and Bi's in Bi₂Se₃ by over half.", "We haven't compared a gradient at Pt with measurement, so the known error doesn't cover it."], "caution": "Some of these results are doubtful; see the notes after them.", "values": {"sites": {"Ba": {"Vzz_1e21_V_per_m2": 9.09, "asymmetry": 0.0, "isotope": "137Ba", "quadrupole_coupling_size_MHz": 51.9, "highest_NQR_line_MHz": 25.9}, "Mg": {"Vzz_1e21_V_per_m2": 0.5, "asymmetry": 0.0, "isotope": "25Mg", "quadrupole_coupling_size_MHz": 2.41, "highest_NQR_line_MHz": 0.723}, "Pt": {"Vzz_1e21_V_per_m2": -20.8, "asymmetry": 0.68, "Vzz_axis": "along c (towards a neighbouring Pt)"}, "In": {"Vzz_1e21_V_per_m2": 1.07, "asymmetry": 0.0, "isotope": "115In", "quadrupole_coupling_size_MHz": 19.9, "highest_NQR_line_MHz": 3.32}}}, "structure": {"cell": {"a": 4.429, "c": 11.947}, "sites": [["Ba", "2a", 0, 0, 0], ["Mg", "2c", 0, 0.5, 0.25], ["Pt", "4e", 0, 0, 0.3861], ["In", "2d", 0, 0.5, 0.75]], "relaxed_in": "r²SCAN", "starting_structure": "a calculated one from the Open Quantum Materials Database"}, "ground_state": {"method": "r²SCAN", "program": "dft", "energy_above_hull_meV_per_atom": 27, "magnetic_order": "none"}, "notes_on_the_results": {"notes": ["By Löwdin's projections in the DFT code, Pt's d orbitals hold 9.22 electrons, and dxy + dx²−y² − (dxz + dyz)/2 − dz² is +0.07, with z along the axis of Vzz. These counts move charge from anions to cations, so they compare only between sites with like neighbours, and to about 0.03 electron. A positive imbalance makes Vzz more positive, but uneven p orbitals, which aren't counted, often outweigh it.", "The gradient at Pt is what is left of large parts that cancel.", "At Ba, Mg and In, a coarser mesh of k-points may change the gradient by up to a quarter, or by 0.04 × 10²¹ V/m² where it is small."]}, "run_times": {"this_property": ["r²SCAN single point with electric field gradients (5 atoms, 4,000 k-points): 52 s on 4 vCPUs (Intel Xeon).", "r²SCAN single point with electric field gradients on a coarser k-mesh as a check (5 atoms, 1,600 k-points): 15 s on 4 vCPUs (Intel Xeon).", "r²SCAN single point (5 atoms, 864 k-points): 25 s on 4 vCPUs (AMD EPYC).", "Together these used 6.1 vCPU-minutes."]}}